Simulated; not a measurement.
{"formula": "Sr6Ag5Au", "space_group": "Cmmm", "property": "Bader charges", "method": {"name": "r²SCAN, with Bader's analysis of the density", "program": "our DFT code", "known_error": "In our tests on over 100 crystals, our DFT code's and VASP's mean charges of an element differed by 0.01 e in the median, and by about 0.3 e at most, in perchlorates, where our DFT code's match a calculation with all the electrons."}, "notes": ["A Bader charge is not an oxidation state: in a salt it's usually smaller, and in an alloy it also counts how the atoms share the space.", "Our own script averages the atoms' charges, and gives any maximum of the density on a bond between two like atoms of a non-metal or metalloid to those atoms.", "Electrons between the atoms, as in an electride, count as an atom's unless the density has a maximum there.", "The values leave out spin–orbit coupling."], "structure": {"cell": {"a": 5.497, "b": 16.511, "c": 7.721}, "sites": [["Sr", "4k", 0, 0, 0.2555], ["Sr", "8n", 0, 0.3359, 0.2521], ["Ag", "2b", 0.5, 0, 0], ["Ag", "4i", 0, 0.1668, 0], ["Ag", "4j", 0, 0.1713, 0.5], ["Au", "2c", 0.5, 0, 0.5]], "relaxed_in": "r²SCAN", "starting_structure": "a calculated one from the Alexandria database"}, "values": {"mean_charges_e": {"Sr": 1.3, "Ag": -1.24, "Au": -1.57}, "mean_basin_volumes_Å3": {"Sr": 21.1, "Ag": 36.9, "Au": 39.3}}, "ground_state": {"method": "r²SCAN", "program": "our DFT code", "energy_above_hull_meV_per_atom": 60, "magnetic_order": "none"}, "run_times": {"this_property": ["Our DFT code, r²SCAN single point with Bader charges (12 atoms, 270 k-points): 14 s on 16 vCPUs (AMD EPYC)."]}}